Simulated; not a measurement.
{"formula": "La3As2O7Cl", "space_group": "P4_2/mnm", "property": "dielectric response", "method": {"name": "r²SCAN perturbation theory, at 0 K", "program": "dft", "known_error": "In our tests against measurements, in r²SCAN, electronic permittivities of main-group and closed-shell compounds were typically 4% too high (65 crystals)."}, "notes": ["The indices and the reflectance, at normal incidence, hold well below the gap and above the vibrations, and the polarisability is by Clausius and Mossotti's relation. A single permittivity is a mean over directions, and the single index and the reflectance follow from the mean electronic permittivity. The principal indices are listed lowest first, and the birefringence is their spread.", "Tensors have x along a and y in the plane of a and b, and a Born tensor is that of the atom at its site's listed position, with a row for each direction of the field. An element's sites are numbered in the structure's order.", "The listed frequencies are harmonic, at Γ and transverse, with each degenerate set given once, and a negative one is imaginary. Stability away from Γ wasn't calculated.", "The remaining notes are on the crystal's structure and ground state.", "The gap in r²SCAN is typically 20 to 30% too narrow, by our tests."], "structure": {"cell": {"a": 13.055, "c": 5.583}, "sites": [["La", "4f", 0.2326, 0.2326, 0], ["La", "8i", 0.051, 0.6369, 0], ["As", "8i", 0.2894, 0.5213, 0], ["O", "4d", 0, 0.5, 0.25], ["O", "8i", 0.2079, 0.4142, 0], ["O", "16k", 0.0862, 0.2769, 0.2633], ["Cl", "4g", 0.1674, 0.8326, 0]], "relaxed_in": "r²SCAN", "starting_structure": "a calculated one from the Materials Project"}, "values": {"static_permittivity": null, "electronic_permittivity": 3.62, "ionic_permittivity": null, "refractive_index": 1.9, "principal_refractive_indices": [1.897, 1.897, 1.913], "birefringence": 0.016, "reflectance_below_the_gap": 0.097, "electronic_polarisability_Å3_per_formula_unit": 26.5, "static_permittivity_tensor": null, "electronic_permittivity_tensor": [[3.6, 0, 0], [0, 3.6, 0], [0, 0, 3.66]], "born_charges_e": [{"site": "La1", "mean": 4.47, "tensor": [[4.67, -1.42, 0], [-1.42, 4.67, 0], [0, 0, 4.08]]}, {"site": "La2", "mean": 3.91, "tensor": [[3.59, 0.3, 0], [0.22, 3.86, 0], [0, 0, 4.27]]}, {"site": "As", "mean": 2.31, "tensor": [[1.82, -0.16, 0], [0.25, 2.54, 0], [0, 0, 2.58]]}, {"site": "O1", "mean": -2.53, "tensor": [[-2.36, 0, 0], [0, -2.36, 0], [0, 0, -2.87]]}, {"site": "O2", "mean": -2.22, "tensor": [[-1.6, -0.11, 0], [-0.86, -3.34, 0], [0, 0, -1.7]]}, {"site": "O3", "mean": -2.15, "tensor": [[-2.18, -0.15, 0.69], [0.09, -1.68, 0.24], [0.64, 0.6, -2.58]]}, {"site": "Cl", "mean": -1.36, "tensor": [[-1.44, -0.7, 0], [-0.7, -1.44, 0], [0, 0, -1.2]]}], "infrared_active_frequencies_cm-1": [-47, 67, 81, 92, 100, 101, 114, 129, 131, 149, 152, 167, 174, 180, 210, 215, 226, 269, 304, 358, 369, 372, 411, 429, 504, 508, 584, 633, 689, 761, 777], "permittivity_that_each_adds": null, "other_optical_frequencies_cm-1": [-28, 21, 37, 46, 62, 73, 76, 78, 84, 88, 89, 91, 93, 93, 94, 96, 103, 113, 119, 126, 126, 133, 134, 135, 137, 140, 144, 146, 146, 147, 148, 158, 161, 161, 164, 166, 170, 185, 186, 194, 195, 197, 200, 204, 205, 209, 216, 222, 231, 232, 245, 296, 303, 322, 322, 367, 370, 370, 373, 374, 378, 380, 396, 414, 435, 452, 508, 510, 529, 536, 579, 581, 585, 587, 588, 603, 610, 662, 733, 740, 754, 778, 798], "highest_polar_longitudinal_frequency_cm-1": 779}, "ground_state": {"method": "r²SCAN", "program": "dft", "energy_above_hull_meV_per_atom": 0, "magnetic_order": "none"}, "notes_on_the_results": {"notes": ["The static permittivity is too unsure to count as a result. A vibration at Γ is imaginary, at 47i cm⁻¹, so in r²SCAN the crystal would distort, unless zero-point motion or heat holds it. The ions' response holds only at a minimum. Moving the atoms along the vibration at 47i cm⁻¹ would lower the space group to P4_2nm. From the electrons and the real vibrations alone, the static permittivity would be 11.0 in the plane of a and b and 11.3 along c, with a mean of 11.1. That leaves out a polar vibration that came out imaginary or at zero, so a real crystal's value may be far higher for a field along that vibration's dipole.", "The lowest optical vibration's kinetic energy is 38% La, 36% O and 19% Cl, and the highest one's 91% O.", "By site, the lowest vibration's kinetic energy is 35% La2, 28% O2 and 19% Cl.", "The structure's symmetry forbids piezoelectricity."]}, "run_times": {"this_property": ["r²SCAN DFPT Γ-point phonons, permittivity and Born charges with their ground state (52 atoms, 12 k-points, further k-points of its own for the field's response): 4.5 min on 16 vCPUs (Intel Xeon)."]}}